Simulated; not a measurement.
{"formula": "YMnInS3", "space_group": "Pnma", "property": "Bader charges", "method": {"name": "r²SCAN, with Bader's analysis of the density", "program": "our DFT code", "known_error": "In our tests on over 100 crystals, our DFT code's and VASP's mean charges of an element differed by 0.01 e in the median, and by about 0.3 e at most, in perchlorates, where our DFT code's match a calculation with all the electrons."}, "notes": ["Sites are numbered by element in the order of the structure's list, and are given only where an element's atoms differ by 0.05 e or more.", "A Bader charge is not an oxidation state: in a salt it's usually smaller, and in an alloy it also counts how the atoms share the space.", "Our own script averages the atoms' charges, and gives any maximum of the density on a bond between two like atoms of a non-metal or metalloid to those atoms.", "The remaining notes are on the crystal's structure and ground state.", "r²SCAN can choose the wrong magnetic order, or give one to a crystal that really has none."], "caution": "The crystal's structure or ground state is in some doubt; see the notes after the results.", "structure": {"cell": {"a": 11.853, "b": 3.945, "c": 11.638}, "sites": [["Y", "4c", 0.0144, 0.25, 0.1655], ["Mn", "4c", 0.2759, 0.25, 0.8377], ["In", "4c", 0.1676, 0.25, 0.5421], ["S", "4c", 0.1051, 0.25, 0.9459], ["S", "4c", 0.2528, 0.25, 0.212], ["S", "4c", 0.4765, 0.25, 0.8287]], "relaxed_in": "r²SCAN", "starting_structure": "a calculated one from the Open Quantum Materials Database"}, "values": {"mean_charges_e": {"Y": 2.03, "Mn": 1.14, "In": 0.65, "S": -1.27}, "charges_of_unlike_sites_e": {"S1": -1.31, "S2": -1.25, "S3": -1.26}, "mean_basin_volumes_Å3": {"Y": 14.9, "Mn": 12.5, "In": 25.6, "S": 27.7}}, "ground_state": {"method": "r²SCAN", "program": "our DFT code", "energy_above_hull_meV_per_atom": 84, "magnetic_order": "antiferromagnetic"}, "notes_on_the_results": {"notes": ["The remaining notes are on the crystal's structure and ground state.", "Without a U, the gap in r²SCAN of a compound with moments on an open d shell can be several times too narrow."]}, "run_times": {"this_property": ["Our DFT code, r²SCAN single point with Bader charges (48 atoms, 40 k-points, spin-polarised): 2.6 min on 16 vCPUs (Intel Xeon)."]}}